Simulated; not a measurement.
{"formula": "TlCuZrTe2S", "space_group": "Cmcm", "property": "Bader charges", "method": {"name": "r²SCAN+rVV10, with Bader's analysis of the density", "program": "our DFT code", "known_error": "In our tests on over 100 crystals, our DFT code's and VASP's mean charges of an element differed by 0.01 e in the median, and by about 0.3 e at most, in perchlorates, where our DFT code's match a calculation with all the electrons."}, "notes": ["A Bader charge is not an oxidation state: in a salt it's usually smaller, and in an alloy it also counts how the atoms share the space.", "Our own script averages the atoms' charges, and gives any maximum of the density on a bond between two like atoms of a non-metal or metalloid to those atoms.", "Electrons between the atoms, as in an electride, count as an atom's unless the density has a maximum there.", "The values leave out spin–orbit coupling.", "The remaining notes are on the crystal's structure and ground state.", "r²SCAN+rVV10 puts Cu's and Ag's filled d levels too high, so such a compound's gap is typically 0.6 to 1.1 eV too narrow, and can close."], "values": {"mean_charges_e": {"Tl": 0.57, "Cu": 0.29, "Zr": 1.88, "Te": -0.81, "S": -1.11}, "mean_basin_volumes_Å3": {"Tl": 28.0, "Cu": 13.7, "Zr": 14.2, "Te": 35.5, "S": 23.9}}, "structure": {"cell": {"a": 3.95, "b": 15.126, "c": 10.092}, "sites": [["Tl", "4c", 0, 0.2745, 0.25], ["Cu", "4c", 0, 0.5275, 0.25], ["Zr", "4a", 0, 0, 0], ["Te", "8f", 0, 0.3635, 0.5527], ["S", "4c", 0, 0.9474, 0.25]], "relaxed_in": "r²SCAN+rVV10", "starting_structure": "a calculated one from the Open Quantum Materials Database"}, "ground_state": {"method": "r²SCAN+rVV10", "program": "our DFT code", "energy_above_hull_meV_per_atom": 5, "magnetic_order": "none"}, "run_times": {"this_property": ["Our DFT code, r²SCAN+rVV10 single point with Bader charges (12 atoms, 375 k-points): 24 s on 16 vCPUs (Intel Xeon)."]}}